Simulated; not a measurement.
{"formula": "HgInVCl6", "space_group": "C2", "property": "orbital make-up of the electronic states", "method": {"name": "r²SCAN+U+rVV10 (U = 1 eV on V), with Löwdin's projections of the states", "program": "our DFT code", "known_error": "In our tests on eleven compounds of Cr to Ni, VASP's U, which acts on other orbitals than our DFT code's, gave the d states 1 to 9 points more of the valence edge, in one made the lowest empty state another band's, and moved the d states' centre up by up to 0.4 eV and the anion's p down by up to 0.6 in the five where those were compared, while another choice of orbitals often changes a share by 10 to 60% of itself."}, "notes": ["Our DFT code projects the states on free atoms' orbitals, made orthogonal by Löwdin's method, and our own script averages over energy, so counts and shares are approximate.", "A shell's centre is the mean energy of the middle 80% of its filled states, over all its element's atoms, and its marks are the means around their 10% and 90% points. Its count includes its share of the bonds, so a formally empty shell has one too.", "Energies are from the valence-band top, and states are counted down to −17 eV. A shell may have gaps between its marks, so its centre is a mean and needn't be a level. Weight in a distant band can pull a mark far out, and the centre too.", "The U lowers the filled states of the shell that it acts on and raises the empty ones, so these figures depend on its size.", "The shares of the highest filled and the lowest empty state are means over any states that are degenerate with them. Those within 0.3 eV can differ, since a flatter band nearby can outweigh that state.", "These states are calculated without spin–orbit coupling, which would split Hg 5d and In 5p.", "The remaining notes are on the crystal's structure and ground state.", "In our tests on five chlorides and bromides, the gap in r²SCAN with a U was up to 1.5 eV too narrow.", "r²SCAN+U+rVV10 can choose the wrong magnetic order, or give one to a crystal that really has none.", "With a U, an order of the d orbitals can distort a crystal far more than it really does."], "caution": "Some of these results are doubtful; see the notes after them.", "structure": {"cell": {"a": 6.295, "b": 10.856, "c": 8.347, "beta": 90.68}, "sites": [["Hg", "2a", 0, 0, 0], ["In", "2b", 0, 0.3317, 0.5], ["V", "2b", 0, 0.6671, 0.5], ["Cl", "4c", 0.1368, 0.5065, 0.6708], ["Cl", "4c", 0.1685, 0.8145, 0.6692], ["Cl", "4c", 0.1906, 0.1729, 0.6672]], "relaxed_in": "r²SCAN+U+rVV10 (U = 1 eV on V)", "starting_structure": "a calculated one from the Alexandria database"}, "values": {"filled_shells": {"Hg 5d": {"electrons_per_atom": 10.0, "centre_eV": -3.75, "lower_mark_eV": -3.9, "upper_mark_eV": -3.6}, "In 5s": {"electrons_per_atom": 0.8, "centre_eV": -7.74, "lower_mark_eV": -16.1, "upper_mark_eV": -5.1}, "In 5p": {"electrons_per_atom": 1.4, "centre_eV": null, "lower_mark_eV": null, "upper_mark_eV": -3.4}, "V 3d": {"electrons_per_atom": 3.4, "centre_eV": -2.6, "lower_mark_eV": -5.7, "upper_mark_eV": -1.0}, "Cl 3p": {"electrons_per_atom": 5.4, "centre_eV": -3.26, "lower_mark_eV": -5.0, "upper_mark_eV": -2.1}}, "shares_within_0.3_eV_of_the_valence_band_top_percent": {"Cl 3p": 8, "V 3d": 4, "In 5p": 1, "the rest": 87}, "shares_within_0.3_eV_of_the_conduction_band_bottom_percent": {"V 3d": 83, "Cl 3p": 13, "In 5s": 1, "the rest": 3}, "shares_of_the_highest_filled_state_percent": {"Cl 3p": 14, "In 5p": 2, "the rest": 84}, "shares_of_the_lowest_empty_state_percent": {"V 3d": 82, "Cl 3p": 12, "In 5s": 2, "the rest": 4}}, "ground_state": {"method": "r²SCAN+U+rVV10", "program": "our DFT code", "energy_above_hull_meV_per_atom": 116, "magnetic_order": "antiferromagnetic", "kind_of_order_is_decided_in_this_method": false}, "notes_on_the_results": {"notes": ["Part of In 5p lies far down, among the s bands, which pull its lower mark down to −15.8 eV, and can pull its centre too, which comes out at −8.99 eV, so neither is given as a value.", "The rest of the states lies in shells that aren't named, such as most elements' outer s, or in no orbital, as between the atoms. At the valence-band top it is so large that the named shells are a poor description. Most metals' empty p shells aren't projected on, so their neighbours' counts and shares take in part of that weight.", "The remaining notes are on the crystal's structure and ground state.", "The crystal's relaxation began in space group P312 with 9 atoms in the primitive cell, and didn't keep that symmetry.", "The magnetic order is undecided, since the lowest states are too close to rank with confidence.", "The gap depends on the order: in r²SCAN+U+rVV10 and on the same k-points, another state, with a net moment of 2.0 μB per formula unit, has a gap that is 0.11 eV narrower.", "The electrons with a U may settle in several states, and this is the lowest that a search found in this cell."]}, "run_times": {"this_property": ["Our DFT code, r²SCAN+U+rVV10 single point with density of states (18 atoms, 60 k-points, 315-point k-mesh for the density of states, spin-polarised): 6.8 min on 16 vCPUs (Intel Xeon)."]}}